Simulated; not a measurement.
{"formula": "ZnSnO3", "space_group": "R-3c", "property": "phonon spectrum", "method": {"name": "harmonic phonons by finite displacements in r²SCAN", "program": "Our DFT code for the forces and phonopy 4.13 for the interpolation, with our own scripts for the force constants and sums", "known_error": "In our tests of r²SCAN, 11 of 136 crystals with a measured structure had an imaginary mode, and in 7 crystals whose lowest mode was at 20i to 73i cm⁻¹, VASP's lay within 9 cm⁻¹ of it."}, "notes": ["The force constants are from frozen waves at 4 distinct wavevectors, on a superlattice that is at least 10 Å across.", "The LO–TO splitting is from Born charges and ε∞ found by perturbation theory in our DFT code with r²SCAN.", "The optical frequencies at Γ are without the shift of the longitudinal modes.", "The zone's boundary is listed only where a wave doubles the cell.", "The dispersion's lines are in the reciprocal axes of the conventional cell, and run from Γ up to the wave that doubles the primitive cell. A point with * is interpolated, which is least sure for the lowest branches, and can make a real mode imaginary. At ζ = 0 the longitudinal modes have their shift for that direction.", "A negative frequency is an imaginary one.", "Wavevectors q are in the reciprocal axes of the conventional cell.", "The values leave out spin–orbit coupling.", "The remaining notes are on the crystal's structure and ground state.", "The gap of an oxide of Zn, Cd, In or tetravalent Sn in r²SCAN is often half the real one."], "caution": "Some of these results are doubtful; see the notes after them.", "structure": {"cell": {"a": 5.306, "c": 14.04}, "sites": [["Zn", "6a", 0, 0, 0.25], ["Sn", "6b", 0, 0, 0], ["O", "18e", 0.3611, 0, 0.25]], "relaxed_in": "r²SCAN", "starting_structure": "a calculated one from the Open Quantum Materials Database"}, "values": {"has_imaginary_modes": true, "most_imaginary_frequency_cm-1": -78, "most_imaginary_at": "Γ", "highest_frequency_cm-1": 711, "optical_frequencies_at_gamma_cm-1": [-78, -8, 134, 134, 162, 162, 201, 201, 209, 258, 269, 269, 274, 274, 363, 494, 494, 511, 511, 533, 567, 567, 576, 592, 657, 657, 703], "highest_longitudinal_frequency_at_gamma_cm-1": 711, "frequencies_at_zone_boundary_cm-1": {"q = (1/2, 0, 1/2)": [-41, -41, 109, 109, 123, 123, 143, 143, 194, 194, 215, 215, 261, 261, 273, 273, 314, 314, 508, 508, 529, 529, 575, 575, 595, 595, 605, 605, 708, 708], "q = (0, 1/2, 1)": [-35, -16, 95, 116, 131, 140, 147, 148, 179, 195, 214, 217, 231, 257, 268, 290, 318, 344, 500, 527, 527, 542, 548, 579, 588, 605, 629, 629, 679, 696], "q = (0, 0, 3/2)": [62, 62, 106, 106, 106, 106, 189, 189, 213, 213, 213, 213, 252, 252, 252, 252, 344, 344, 514, 514, 514, 514, 556, 556, 612, 612, 612, 612, 702, 702]}, "dispersion_cm-1": {"(ζ, 0, 0)": {"ζ = 0": [-78, -8, 0, 0, 0, 134, 162, 162, 162, 201, 209, 215, 258, 269, 269, 274, 276, 363, 494, 511, 511, 533, 567, 567, 576, 592, 625, 657, 703, 711], "ζ = 3/4*": [26, 53, 91, 97, 124, 130, 157, 164, 187, 188, 219, 235, 235, 266, 270, 287, 303, 339, 503, 526, 531, 539, 549, 563, 587, 587, 613, 636, 700, 702], "ζ = 3/2": [-35, -16, 95, 116, 131, 140, 147, 148, 179, 195, 214, 217, 231, 257, 268, 290, 318, 344, 500, 527, 527, 542, 548, 579, 588, 605, 629, 629, 679, 696]}, "(ζ, ζ, 0)": {"ζ = 0": [-78, -8, 0, 0, 0, 134, 162, 162, 162, 201, 209, 215, 258, 269, 269, 274, 276, 363, 494, 511, 511, 533, 567, 567, 576, 592, 625, 657, 703, 711], "ζ = 1/3*": [-44, 11, 92, 120, 126, 129, 137, 163, 164, 193, 205, 217, 257, 269, 271, 297, 305, 321, 499, 519, 520, 541, 567, 583, 591, 601, 611, 615, 699, 700], "ζ = 1/2": [-35, -16, 95, 116, 131, 140, 147, 148, 179, 195, 214, 217, 231, 257, 268, 290, 318, 344, 500, 527, 527, 542, 548, 579, 588, 605, 629, 629, 679, 696]}, "(0, 0, ζ)": {"ζ = 0": [-8, 0, 0, 0, 108, 134, 134, 162, 162, 201, 201, 258, 269, 269, 274, 274, 331, 363, 494, 494, 511, 511, 533, 567, 567, 576, 657, 657, 699, 703], "ζ = 3/4*": [22, 60, 60, 86, 114, 130, 130, 174, 174, 219, 219, 241, 251, 251, 273, 273, 333, 358, 498, 498, 522, 522, 541, 570, 574, 574, 646, 646, 700, 703], "ζ = 3/2": [62, 62, 106, 106, 106, 106, 189, 189, 213, 213, 213, 213, 252, 252, 252, 252, 344, 344, 514, 514, 514, 514, 556, 556, 612, 612, 612, 612, 702, 702]}}, "density_of_states": {"bin_width_cm-1": 40, "percent_of_modes": [2, 2, 7, 10, 8, 8, 9, 7, 3, 0, 0, 0, 6, 10, 9, 7, 1, 7], "percent_imaginary": 4.1}, "mean_frequency_cm-1": null, "zero_point_energy_meV_per_atom": null, "vibrational_entropy_J_per_K_mol_atoms": null, "isochoric_heat_capacity_J_per_K_mol_atoms": null}, "ground_state": {"method": "r²SCAN", "program": "our DFT code", "energy_above_hull_meV_per_atom": 50, "magnetic_order": "none"}, "notes_on_the_results": {"notes": ["There are imaginary modes at 3 of the 4 wavevectors that were calculated. The lowest calculated mode is 78i cm⁻¹ at Γ. It has 60% of its kinetic energy on Zn and 35% on O, and moves the atoms mostly along c. Zn moves furthest. So the crystal would distort at 0 K, unless zero-point motion prevents it. Heat can make such a structure stable, which harmonic phonons can't show.", "The sums over the modes don't count as values, since they need every mode to be real. With every imaginary mode, which is 4.1% of all, taken as a real one of the same size, the sums over the zone give a mean frequency of 346 cm⁻¹, a zero-point energy of 64.3 meV per atom, and at 298 K an entropy of 22.6 and a heat capacity of 19.2 J/(K·mol of atoms). The lowest gap in the spectrum runs from 363 to 493 cm⁻¹.", "The remaining notes are on the crystal's structure and ground state.", "Another structure of this formula, one from the Materials Project in space group R3c, lies 18 meV per atom below the crystal."]}, "run_times": {"this_property": ["Our DFT code, r²SCAN single point, 9 runs (10 atoms, 6×6×6 k-mesh): 10 to 24 s each on 4 vCPUs (AMD EPYC), summing to 3.2 min.", "Our DFT code, r²SCAN single point, 21 runs (20 atoms, 108 k-points): 10 to 16 s each on 16 vCPUs (AMD EPYC), summing to 4.3 min.", "Our DFT code, r²SCAN DFPT permittivity and Born charges with their ground state (10 atoms, 5×5×5 k-mesh, further k-points of its own for the field's response): 21 s on 16 vCPUs (AMD EPYC).", "phonopy, phonon spectrum and thermal properties from given force constants (10 atoms): 3 s on 4 vCPUs (Intel Xeon).", "phonopy, phonon density of states from given force constants (10 atoms): 2 s on 4 vCPUs (Intel Xeon).", "phonopy, phonon dispersion from given force constants (10 atoms): 1 s on 4 vCPUs (Intel Xeon).", "Together these used 87 vCPU-minutes."]}}